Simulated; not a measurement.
{"material": "monolayer PtS₂ on PtTe₂", "family": "contacts to monolayer semiconductors", "design": {"channel": "PtS2", "contact": "PtTe2", "face": null}, "system": "monolayer PtS₂ on PtTe₂", "channel": "PtS₂", "contact": "PtTe₂", "contact_structure": "1T", "contact_face": "(0001)", "method": "One unstrained sheet on a slab of the contact, relaxed in r²SCAN+rVV10 by our DFT code, with 0.1 eV of Gaussian smearing, from a structure that the learned potential PET-MAD had chosen and relaxed. The free sheet's HSE06 band edges, with spin–orbit shifts from r²SCAN in VASP, are placed by the electrostatic potential at the sheet's innermost atoms. The values are the cells' weighted mean.", "check_against_measurements": {"summary": "Against published spectra of 18 monolayers on clean conductors (such as those of Bruix et al.), hole barriers were 0.20 eV off (root mean square, and 0.64 at worst), and the change from one channel to another 0.13 eV off, while three monolayer transistors' electron barriers (Xing et al. and Liu et al.) were 0.16 to 0.63 eV under the calculated ones. The change from one contact to another is much less sure: in those spectra it was 0.23 eV off, no better than predicting no change (0.20), and in devices, mostly of thicker flakes that were calculated as one sheet, it was 0.34 eV off against 0.42, a gain that rests on one laboratory's series, with only 5 of 14 large calculated changes measured at half their size or more. One more measured contact gave no result, as its relaxation didn't settle. A later comparison, with one spectrum each of MoSSe, WSSe, PtTe₂, phosphorene, arsenene and PbI₂ (such as that of Sakano et al.), was worse: their hole barriers were 0.38 eV off (0.73 for phosphorene), and a change of channel 0.41 eV, against 0.73 for predicting none. Beyond those, only the dichalcogenides of Mo and W, PtSe₂, InSe and GaSe were compared. The other properties, the metallic compounds and most of the other contacts weren't.", "properties": {"electron barrier": {"bar": "missed, with an error of 0.23 eV in a change of contact in spectra, against 0.20 for predicting no change, though it met the bar in devices and, over all the spectra, for a change of channel", "least_change_taken_as_resolved": "0.45 eV"}, "hole barrier": {"bar": "missed, with an error of 0.23 eV in a change of contact in spectra, against 0.20 for predicting no change, though it met the bar in devices and, over all the spectra, for a change of channel", "least_change_taken_as_resolved": "0.45 eV"}}, "failed": {"a barrier's change between two contacts, against spectra": "an error in a change of 0.23 eV, against a bar of 0.40 and 0.20 for predicting no change, though it beat that against devices"}}, "limits": "This is an ideal, clean and static contact to an undoped sheet, unlike a metal that is evaporated straight onto one. The free sheet's edges are moved rigidly, which leaves out the contact's screening of the gap and the mixing of their states. Barriers read from transistors can be far lower. Only pure Fe, Co and Ni have spin, and no charge density wave is looked for, though a contact's free top layer can relax into one. The sheet can shift one thin slab's work function by up to about 0.3 eV.", "definitions": "The electron barrier is the sheet's conduction edge less the Fermi level, and the hole barrier the Fermi level less its valence edge. The spacing is between the two facing planes of atoms. The work of separation parts the two without letting either relax.", "free_sheet": {"structure": "1T", "lattice_A": [3.523, 3.523], "ionisation_energy_eV": 6.964, "electron_affinity_eV": 4.313}, "values": {"electron_barrier_eV": 0.516, "hole_barrier_eV": 2.134, "work_function_of_slab_underside_eV": 4.386, "vacuum_level_change_on_adding_sheet_eV": 0.442, "rigid_work_of_separation_J_per_m2": 0.27, "spacing_between_outer_planes_A": 3.352}, "cells": [{"contact_thickness": "2 layers", "contact_strains": [0.0066, 0.0066], "area_A2": 43.0, "weight": 0.635, "values": {"electron_barrier_eV": 0.52, "hole_barrier_eV": 2.13, "work_function_of_slab_underside_eV": 4.388, "vacuum_level_change_on_adding_sheet_eV": 0.443, "rigid_work_of_separation_J_per_m2": 0.27, "spacing_between_outer_planes_A": 3.339}, "largest_force_eV_per_A": 0.008, "structure_from_learned_potential": {"cell_A": [[7.047, 0.0, 0.0], [-3.523, 6.103, 0.0], [0.0, 0.0, 27.918]], "symbols": ["Pt", "S", "S", "Pt", "S", "S", "Pt", "S", "S", "Pt", "S", "S", "Te", "Te", "Te", "Pt", "Pt", "Pt", "Te", "Te", "Te", "Te", "Te", "Te", "Pt", "Pt", "Pt", "Te", "Te", "Te"], "positions_A": [[5.169, 0.097, 19.664], [5.17, 2.137, 20.917], [6.925, 1.137, 18.428], [3.404, 3.144, 19.657], [3.401, 5.174, 20.917], [5.158, 4.167, 18.401], [8.683, 0.096, 19.664], [8.684, 2.136, 20.918], [10.446, 1.098, 18.434], [6.926, 3.158, 19.659], [6.925, 5.192, 20.918], [8.698, 4.168, 18.405], [0.018, -0.034, 15.248], [3.54, 2.078, 15.234], [-0.028, 4.069, 15.255], [1.173, 2.039, 13.892], [4.7, 4.074, 13.836], [1.175, 6.105, 13.898], [5.881, 2.018, 12.53], [2.33, 4.073, 12.536], [-1.161, 6.125, 12.529], [0.0, 0.0, 9.728], [3.523, 2.034, 9.728], [0.0, 4.068, 9.728], [1.174, 2.034, 8.371], [4.698, 4.068, 8.371], [1.174, 6.102, 8.371], [5.872, 2.034, 7.0], [2.349, 4.068, 7.0], [-1.174, 6.102, 7.0]]}, "structure_after_dft": {"cell_A": [[7.047, 0.0, 0.0], [-3.523, 6.103, 0.0], [0.0, 0.0, 27.918]], "symbols": ["Pt", "S", "S", "Pt", "S", "S", "Pt", "S", "S", "Pt", "S", "S", "Te", "Te", "Te", "Pt", "Pt", "Pt", "Te", "Te", "Te", "Te", "Te", "Te", "Pt", "Pt", "Pt", "Te", "Te", "Te"], "positions_A": [[5.156, 0.093, 19.681], [5.157, 2.127, 20.931], [6.914, 1.129, 18.44], [3.392, 3.142, 19.681], [3.389, 5.172, 20.932], [5.148, 4.161, 18.429], [8.672, 0.092, 19.684], [8.673, 2.128, 20.932], [10.434, 1.097, 18.444], [6.915, 3.152, 19.684], [6.916, 5.189, 20.933], [8.684, 4.16, 18.431], [0.02, -0.024, 15.097], [3.541, 2.068, 15.089], [-0.013, 4.075, 15.105], [1.182, 2.04, 13.74], [4.707, 4.074, 13.702], [1.182, 6.107, 13.742], [5.885, 2.03, 12.402], [2.346, 4.073, 12.404], [-1.161, 6.117, 12.4], [0.0, 0.0, 9.824], [3.523, 2.034, 9.824], [0.0, 4.068, 9.824], [1.174, 2.034, 8.497], [4.698, 4.068, 8.497], [1.174, 6.102, 8.497], [5.872, 2.034, 7.124], [2.349, 4.068, 7.124], [-1.174, 6.102, 7.124]]}}, {"contact_thickness": "2 layers", "contact_strains": [-0.0115, -0.0115], "area_A2": 96.75, "weight": 0.365, "values": {"electron_barrier_eV": 0.509, "hole_barrier_eV": 2.141, "work_function_of_slab_underside_eV": 4.382, "vacuum_level_change_on_adding_sheet_eV": 0.44, "rigid_work_of_separation_J_per_m2": 0.271, "spacing_between_outer_planes_A": 3.375}, "largest_force_eV_per_A": 0.03, "structure_from_learned_potential": {"cell_A": [[10.57, 0.0, 0.0], [-5.285, 9.154, 0.0], [0.0, 0.0, 28.194]], "symbols": ["Pt", "S", "S", "Pt", "S", "S", "Pt", "S", "S", "Pt", "S", "S", "Pt", "S", "S", "Pt", "S", "S", "Pt", "S", "S", "Pt", "S", "S", "Pt", "S", "S", "Te", "Te", "Te", "Te", "Te", "Te", "Te", "Pt", "Pt", "Pt", "Pt", "Pt", "Pt", "Pt", "Te", "Te", "Te", "Te", "Te", "Te", "Te", "Te", "Te", "Te", "Te", "Te", "Te", "Te", "Pt", "Pt", "Pt", "Pt", "Pt", "Pt", "Pt", "Te", "Te", "Te", "Te", "Te", "Te", "Te"], "positions_A": [[0.953, 3.846, 19.901], [0.945, 5.872, 21.173], [2.708, 4.864, 18.653], [-0.818, 6.896, 19.924], [-0.822, 8.929, 21.194], [0.936, 7.923, 18.721], [-2.563, 9.957, 19.914], [-2.568, 11.999, 21.166], [-0.78, 10.971, 18.702], [4.483, 3.855, 19.908], [4.486, 5.89, 21.156], [6.252, 4.854, 18.641], [2.712, 6.894, 19.918], [2.738, 8.921, 21.19], [4.463, 7.904, 18.655], [0.959, 9.948, 19.958], [0.957, 12.005, 21.182], [2.722, 10.938, 18.698], [8.004, 3.839, 19.905], [7.984, 5.871, 21.158], [9.76, 4.867, 18.653], [6.242, 6.895, 19.887], [6.253, 8.921, 21.159], [8.007, 7.937, 18.662], [4.487, 9.938, 19.912], [4.484, 11.977, 21.164], [6.246, 10.967, 18.647], [0.006, 0.048, 15.485], [3.728, 1.312, 15.461], [0.756, 3.93, 15.468], [-2.256, 6.519, 15.501], [7.537, 2.654, 15.465], [4.505, 5.25, 15.502], [1.537, 7.856, 15.455], [1.496, 1.76, 14.03], [5.264, 3.07, 14.077], [2.266, 5.679, 14.05], [-0.762, 8.286, 14.081], [-1.514, 4.375, 14.049], [6.034, 6.99, 14.105], [8.304, 0.464, 14.06], [-0.769, 2.201, 12.648], [3.014, 3.502, 12.658], [-0.003, 6.12, 12.673], [-3.026, 8.715, 12.694], [6.774, 4.816, 12.703], [3.783, 7.433, 12.697], [6.024, 0.887, 12.7], [0.0, 0.0, 9.806], [3.775, 1.308, 9.806], [0.755, 3.923, 9.806], [-2.265, 6.538, 9.806], [7.55, 2.615, 9.806], [4.53, 5.231, 9.806], [1.51, 7.846, 9.806], [1.51, 1.744, 8.412], [5.285, 3.051, 8.412], [2.265, 5.667, 8.412], [-0.755, 8.282, 8.412], [-1.51, 4.359, 8.412], [6.04, 6.974, 8.412], [8.305, 0.436, 8.412], [-0.755, 2.18, 7.0], [3.02, 3.487, 7.0], [0.0, 6.102, 7.0], [-3.02, 8.718, 7.0], [6.795, 4.795, 7.0], [3.775, 7.41, 7.0], [6.04, 0.872, 7.0]]}, "structure_after_dft": {"cell_A": [[10.57, 0.0, 0.0], [-5.285, 9.154, 0.0], [0.0, 0.0, 28.194]], "symbols": ["Pt", "S", "S", "Pt", "S", "S", "Pt", "S", "S", "Pt", "S", "S", "Pt", "S", "S", "Pt", "S", "S", "Pt", "S", "S", "Pt", "S", "S", "Pt", "S", "S", "Te", "Te", "Te", "Te", "Te", "Te", "Te", "Pt", "Pt", "Pt", "Pt", "Pt", "Pt", "Pt", "Te", "Te", "Te", "Te", "Te", "Te", "Te", "Te", "Te", "Te", "Te", "Te", "Te", "Te", "Pt", "Pt", "Pt", "Pt", "Pt", "Pt", "Pt", "Te", "Te", "Te", "Te", "Te", "Te", "Te"], "positions_A": [[0.955, 3.86, 19.935], [0.948, 5.889, 21.194], [2.71, 4.879, 18.684], [-0.814, 6.91, 19.948], [-0.816, 8.942, 21.208], [0.941, 7.938, 18.729], [-2.564, 9.967, 19.944], [-2.566, 12.009, 21.19], [-0.786, 10.985, 18.718], [4.482, 3.868, 19.937], [4.486, 5.904, 21.177], [6.249, 4.868, 18.674], [2.715, 6.91, 19.944], [2.733, 8.937, 21.207], [4.464, 7.925, 18.681], [0.959, 9.963, 19.976], [0.957, 12.014, 21.2], [2.721, 10.958, 18.716], [8.003, 3.857, 19.935], [7.986, 5.888, 21.178], [9.762, 4.877, 18.685], [6.241, 6.911, 19.916], [6.252, 8.935, 21.181], [8.009, 7.946, 18.686], [4.486, 9.956, 19.943], [4.483, 11.992, 21.189], [6.246, 10.981, 18.684], [0.015, 0.024, 15.328], [3.76, 1.3, 15.309], [0.764, 3.918, 15.317], [-2.247, 6.519, 15.333], [7.549, 2.628, 15.314], [4.52, 5.235, 15.337], [1.533, 7.843, 15.304], [1.513, 1.745, 13.89], [5.283, 3.055, 13.914], [2.274, 5.664, 13.899], [-0.749, 8.276, 13.91], [-1.503, 4.36, 13.901], [6.047, 6.976, 13.935], [8.315, 0.441, 13.912], [-0.754, 2.181, 12.539], [3.026, 3.488, 12.538], [0.008, 6.101, 12.542], [-3.016, 8.709, 12.554], [6.793, 4.8, 12.561], [3.79, 7.417, 12.561], [6.046, 0.874, 12.558], [0.0, 0.0, 9.935], [3.775, 1.308, 9.935], [0.755, 3.923, 9.935], [-2.265, 6.538, 9.935], [7.55, 2.615, 9.935], [4.53, 5.231, 9.935], [1.51, 7.846, 9.935], [1.51, 1.744, 8.574], [5.285, 3.051, 8.574], [2.265, 5.667, 8.574], [-0.755, 8.282, 8.574], [-1.51, 4.359, 8.574], [6.04, 6.974, 8.574], [8.305, 0.436, 8.574], [-0.755, 2.18, 7.159], [3.02, 3.487, 7.159], [0.0, 6.102, 7.159], [-3.02, 8.718, 7.159], [6.795, 4.795, 7.159], [3.775, 7.41, 7.159], [6.04, 0.872, 7.159]]}}], "run_times": ["starting structure from the learned potential PET-MAD, 2 runs (30 to 69 atoms): 29 to 43 s each on 16 vCPUs (AMD EPYC).", "r²SCAN+rVV10 relaxation in our DFT code, 2 runs (30 to 69 atoms): 133 to 491 s each on 16 vCPUs (AMD EPYC, Intel Xeon).", "r²SCAN+rVV10 single point in our DFT code (30 atoms): 117 s on 16 vCPUs (AMD EPYC).", "r²SCAN+rVV10 single points on the whole and its two parts in our DFT code, 2 runs (30 to 69 atoms): 49 to 156 s each on 16 vCPUs (AMD EPYC).", "r²SCAN+rVV10 single point in our DFT code (69 atoms): 157 s on 60 vCPUs (Intel Xeon)."]}